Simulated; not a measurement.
{"formula": "ScTaNb2C4", "space_group": "P2/m", "property": "orbital make-up of the electronic states", "method": {"name": "r²SCAN, with Löwdin's projections of the states", "program": "our DFT code", "known_error": "In our tests on 61 crystals, our DFT code and VASP agreed within 0.05 eV on a centre and 1 point on a share nine times in ten, but another choice of orbitals often changes a share by 10 to 60% of itself, and typically moves a centre by 0.1 eV, or by 0.3 for an early metal's d and 0.7 for a metal's p."}, "notes": ["Our DFT code projects the states on free atoms' orbitals, made orthogonal by Löwdin's method, and our own script averages over energy, so counts and shares are approximate.", "A shell's centre is the mean energy of the middle 80% of its filled states, over all its element's atoms, and its marks are the means around their 10% and 90% points. Its count includes its share of the bonds, so a formally empty shell has one too.", "Energies are from the Fermi level, and states are counted down to −17 eV. A shell may have gaps between its marks, so its centre is a mean and needn't be a level. Weight in a distant band can pull a mark far out, and the centre too.", "Densities of states are of both spins, and are converged to about 5%, except beside narrow peaks and in dips. Those at the Fermi level are averaged over about 0.1 eV, so beside a steep edge they take in its tail.", "The rest of the states lies in shells that aren't named, such as most elements' outer s, or in no orbital, as between the atoms. Most metals' empty p shells aren't projected on, so their neighbours' counts and shares take in part of that weight.", "The d shell of Sc is wide enough to take in part of the neighbours' states, so its weight in the filled states and at the Fermi level can be too high.", "These states are calculated without spin–orbit coupling, which would split Ta 5d."], "values": {"filled_shells": {"Sc 3d": {"electrons_per_atom": 1.9, "centre_eV": null, "lower_mark_eV": null, "upper_mark_eV": -1.4}, "Ta 5d": {"electrons_per_atom": 3.6, "centre_eV": null, "lower_mark_eV": null, "upper_mark_eV": -1.7}, "Nb 4d": {"electrons_per_atom": 3.8, "centre_eV": null, "lower_mark_eV": null, "upper_mark_eV": -1.4}, "C 2p": {"electrons_per_atom": 3.3, "centre_eV": -3.92, "lower_mark_eV": -5.9, "upper_mark_eV": -1.6}}, "states_at_the_fermi_level_per_eV_per_atom": 0.29, "mean_states_per_eV_per_atom_in_ranges_from_the_fermi_level": {"−1.5 to 0 eV": 0.2, "−0.3 to 0 eV": 0.29, "0 to 0.3 eV": 0.29, "0 to 1.5 eV": 0.33}, "shares_at_the_fermi_level_percent": {"Nb 4d": 46, "C 2p": 28, "Ta 5d": 14, "Sc 3d": 8, "the rest": 4}, "states_at_the_fermi_level_per_eV_per_atom_of_its_element": {"Sc 3d": 0.18, "Ta 5d": 0.33, "Nb 4d": 0.53, "C 2p": 0.16}}, "structure": {"cell": {"a": 5.512, "b": 3.179, "c": 5.512, "beta": 109.26}, "sites": [["Sc", "1a", 0, 0, 0], ["Ta", "1e", 0.5, 0.5, 0], ["Nb", "1f", 0, 0.5, 0.5], ["Nb", "1g", 0.5, 0, 0.5], ["C", "2m", 0.2549, 0, 0.7498], ["C", "2n", 0.2586, 0.5, 0.2562]], "relaxed_in": "r²SCAN", "starting_structure": "a calculated one from the Alexandria database"}, "ground_state": {"method": "r²SCAN", "program": "our DFT code", "energy_above_hull_meV_per_atom": 5, "magnetic_order": "none"}, "notes_on_the_results": {"notes": ["Part of Sc 3d lies far down, among the s bands, which pull its lower mark down to −9.9 eV, and can pull its centre too, which comes out at −3.79 eV, so neither is given as a value.", "Part of Ta 5d lies far down, among the s bands, which pull its lower mark down to −10.5 eV, and can pull its centre too, which comes out at −4.67 eV, so neither is given as a value.", "Part of Nb 4d lies far down, among the s bands, which pull its lower mark down to −10.2 eV, and can pull its centre too, which comes out at −4.49 eV, so neither is given as a value.", "Within 1.5 eV of the Fermi level the density of states, per eV and atom and averaged over about 0.1 eV, is highest (0.39) at the upper end of that range. Within 1.5 eV of the Fermi level it is lowest (0.14) at −1.30 eV."]}, "run_times": {"this_property": ["Our DFT code, r²SCAN single point with density of states (8 atoms, 539 k-points, 3,549-point k-mesh for the density of states): 18 s on 16 vCPUs (AMD EPYC)."]}}